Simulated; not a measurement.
{"material": "amorphous SiO₂/largely crystalline HfO₂ with an oxide layer of 75% Ta and 25% Pr", "family": "dipole layers between amorphous silica and largely crystalline hafnia", "design": {"dopant": "Pr", "codopant": "Ta", "share": 75}, "added_cations_1e14_per_cm2": {"Pr": 1.81, "Ta": 5.44}, "method": "Learned potentials made this structure. NEP89 quenched the two films, and PET-MAD relaxed them, and then, with every mass set to 25 u, melted the middle of the stack at 5000 K, held it at 3200 K for 4.5 ps, cooled it to 1400 K in 9 ps and then to 100 K, and relaxed it. r²SCAN in our DFT code at 500 eV (PAW, Γ point, dipole correction) then relaxed it for up to 12 steps, towards 0.12 eV/Å. Atoms tagged 0 stayed where the potentials put them, and those tagged 2 moved as one body. The undoped stacks' and crystalline oxides' values were calculated beforehand in our DFT code, with the same PAW files. A threshold shift is the vacuum step of a blank, which is the same stack with a layer of HfO₂, less this stack's. The learned potential is poor for open 4f shells, so it melted La in place of Pr, and only the DFT relaxation tells the two apart. There Pr is trivalent, with its 4f electrons held in the core, so their levels are left out of the gap.", "check_against_measurements": "This method missed its check: for six elements, differences between mean shifts were 0.32 V off, where 0.25 was allowed and predicting no change gives 0.44. That supports a large change's direction, and not its size. The other quantities are unchecked. No measured shift was compared for Pr.", "limits": "There is no silicon channel, gate metal or fixed charge, and the layer was put at the interface by hand. The potentials have no explicit long-range electrostatics. PET-MAD's energies favour large dipoles more than r²SCAN's do, so it probably exaggerates differences between layers. The slab's free faces can set its gap. The melt's height is fixed by an assumed volume for each oxide, which the added thickness mostly repeats.", "note": "This is one small glass. Its step scatters from glass to glass by 0.6 to 1.2 V, depending on the layer, so only the mean of many is a prediction. A state's shares are as our DFT code divides it among the atoms, and another division would give other shares.", "caution": "Some of these results are doubtful; see the notes after them.", "zero_of_the_shifts": "The blank only adds HfO₂ to HfO₂, which should shift nothing, yet its vacuum step lies 0.26 ± 0.05 V from that of the stack with no layer, for an unknown cause. So the zero of these shifts is unsure by about that much, and those from the blank were mostly more negative than the measured ones. This layer's mean shift is negative from the blank and positive from the stack with no layer, so the calculation doesn't show which way it moves a threshold.", "threshold_shift_of_all_cells_V": {"mean": -0.26, "standard_error": 0.074, "cells": 127, "mean_from_the_stack_with_no_layer": 0.009}, "r2SCAN": {"vacuum_step_hafnia_less_silica_eV": -0.927, "slab_gap_eV": 3.972, "highest_filled_state_shares": {"Si": 0.0, "O": 0.95, "Hf": 0.04, "Pr": 0.0, "Ta": 0.01}, "lowest_empty_state_shares": {"Si": 0.0, "O": 0.4, "Hf": 0.52, "Pr": 0.01, "Ta": 0.08}, "threshold_shift_V": 0.306, "largest_force_left_eV_per_angstrom": 0.508, "dopants": {"Pr": {"effective_coordination_number": 5.93, "oxygen_bond_angstrom": 2.444, "share_of_its_oxygens_on_Si": 0.27, "share_of_its_oxygens_on_Hf": 0.73}, "Ta": {"effective_coordination_number": 5.29, "oxygen_bond_angstrom": 1.961, "share_of_its_oxygens_on_Si": 0.19, "share_of_its_oxygens_on_Hf": 0.71}}, "Si_O_Si_bridges": 40, "oxygens_on_one_Si": 15, "O_O_bonds": 0}, "structure_from_the_learned_potentials": {"cell_angstrom": [10.5, 10.5, 30.0], "elements": "Si O O Si Si O O O O Si O O O Si O Si O Si O O O O Si O Si Si Si Si O O Si O O O Si Si Si Si O O O O Si O O O Si O O O O O O O O Si O O O O O O O O O Si O Si O Si O Si O O O Hf O O Hf O Hf Hf Hf O O Hf Hf O Hf O O O Hf O Hf O O O O O Hf Hf O O Hf O Hf O O O O O O Hf Hf O O Hf O O O O O Hf O Hf O O O Hf O Hf O O O Hf Hf O O Hf O O O O Pr O Ta O O O Ta Ta O O O O O Ta O O O O O O O Ta Pr Ta O O", "tags": "01111010111010101101110001110011001101001000010100111111110111100010000121221121212121122221121111212221221111211112212212112222221221121211212111111111111111111111111111", "positions_angstrom": [[6.169, 8.598, 8.608], [10.379, 10.388, 12.091], [9.871, 3.176, 9.768], [9.266, 9.974, 11.021], [6.41, 4.816, 11.278], [3.147, 6.063, 6.849], [2.419, 4.795, 10.861], [7.966, 6.501, 6.105], [5.664, 8.334, 10.158], [8.569, 7.352, 16.003], [5.879, 2.751, 15.837], [3.481, 0.656, 8.268], [3.896, 6.133, 13.235], [1.668, 5.991, 7.539], [6.16, 7.823, 12.748], [1.436, 3.488, 6.24], [3.346, 8.7, 12.772], [1.222, 0.675, 12.538], [7.749, 8.847, 8.799], [5.276, 5.266, 15.638], [4.963, 1.004, 10.366], [1.786, 7.18, 14.259], [9.06, 3.06, 6.585], [9.16, 4.525, 7.23], [2.323, 1.757, 8.456], [9.344, 4.309, 10.764], [3.606, 3.771, 10.612], [1.442, 6.029, 10.486], [2.502, 4.258, 5.226], [5.231, 5.897, 5.449], [8.725, 7.778, 9.533], [7.73, 4.503, 10.435], [0.892, 1.212, 8.978], [1.892, 6.64, 9.018], [6.793, 8.269, 11.374], [10.305, 3.278, 13.422], [6.396, 6.218, 6.592], [8.406, 9.926, 17.374], [6.425, 4.864, 7.53], [9.197, 1.808, 7.619], [0.637, 4.922, 19.424], [5.918, 7.503, 7.448], [6.14, 3.351, 6.953], [2.119, 2.193, 6.904], [5.834, 2.175, 8.022], [3.097, 2.907, 9.343], [3.899, 4.96, 5.876], [4.46, 0.675, 13.167], [10.445, 3.09, 5.645], [4.702, 3.563, 6.204], [1.736, 0.126, 13.938], [2.442, 0.655, 11.418], [10.374, 5.556, 10.552], [9.302, 3.838, 12.287], [5.086, 4.506, 10.41], [3.987, 1.138, 11.693], [3.855, 2.813, 11.913], [9.009, 0.713, 10.012], [7.493, 2.953, 6.07], [3.826, 0.812, 15.851], [7.81, 7.106, 10.739], [9.874, 8.672, 10.226], [0.73, 4.532, 13.894], [9.209, 6.753, 8.436], [0.376, 6.528, 6.618], [5.028, 0.92, 8.687], [7.788, 9.562, 11.596], [9.854, 1.72, 9.101], [5.696, 10.062, 8.187], [9.309, 6.097, 6.988], [1.32, 4.409, 7.599], [2.738, 7.245, 12.916], [7.401, 10.186, 22.956], [4.646, 8.148, 15.06], [2.148, 2.451, 24.721], [5.652, 3.822, 23.246], [4.154, 2.486, 20.127], [3.504, 7.985, 18.641], [3.903, 6.406, 24.349], [8.105, 4.222, 16.566], [2.151, 3.821, 23.248], [7.491, 2.844, 20.117], [9.15, 9.072, 23.249], [7.34, 4.956, 19.16], [5.654, 5.26, 24.772], [7.488, 9.55, 20.058], [0.618, 6.52, 20.829], [7.4, 7.66, 22.764], [0.403, 6.407, 24.349], [0.398, 7.659, 22.764], [9.151, 7.702, 24.722], [5.102, 6.216, 20.859], [3.471, 9.796, 14.442], [5.653, 0.011, 24.772], [2.055, 4.243, 17.773], [3.619, 0.357, 18.729], [8.677, 6.754, 17.485], [0.689, 7.937, 19.447], [2.148, 7.701, 24.724], [2.031, 3.706, 21.196], [2.15, 9.071, 23.25], [7.403, 6.407, 24.348], [3.896, 7.659, 22.765], [9.218, 3.63, 21.149], [0.401, 1.158, 24.346], [0.401, 10.185, 22.958], [0.352, 10.007, 20.291], [6.003, 3.949, 21.137], [2.301, 9.132, 21.128], [6.837, 0.994, 19.942], [0.397, 2.409, 22.762], [0.114, 4.458, 16.831], [1.187, 10.168, 18.412], [9.266, 5.174, 18.499], [7.14, 6.064, 20.835], [9.151, 0.01, 24.772], [3.895, 2.409, 22.763], [9.571, 2.55, 16.595], [0.403, 4.936, 22.959], [2.152, 0.01, 24.773], [8.867, 8.956, 16.166], [5.648, 2.452, 24.718], [1.702, 1.09, 20.825], [3.929, 4.464, 20.547], [2.154, 5.259, 24.774], [3.902, 1.158, 24.347], [9.148, 2.452, 24.718], [3.902, 4.936, 22.959], [5.649, 7.702, 24.72], [9.152, 3.823, 23.246], [6.909, 7.717, 19.892], [7.402, 1.159, 24.345], [3.9, 10.185, 22.959], [9.139, 3.062, 18.688], [6.902, 9.584, 17.943], [5.651, 9.073, 23.248], [3.674, 0.764, 20.73], [7.397, 2.411, 22.762], [5.241, 9.444, 21.019], [3.952, 7.82, 20.606], [9.152, 5.261, 24.772], [9.182, 9.138, 21.192], [7.402, 4.938, 22.956], [1.353, 6.775, 17.032], [3.835, 3.189, 14.757], [1.734, 7.068, 11.652], [5.543, 6.763, 14.265], [9.448, 2.696, 14.624], [6.188, 3.019, 18.38], [2.575, 6.266, 20.899], [0.937, 5.843, 15.265], [0.434, 2.716, 20.413], [8.334, 0.962, 16.85], [9.778, 1.213, 20.454], [2.354, 9.464, 16.379], [0.841, 2.25, 12.716], [9.736, 6.661, 15.119], [1.888, 8.348, 17.872], [2.514, 4.787, 15.824], [6.339, 5.126, 12.789], [3.644, 4.952, 18.691], [7.186, 7.071, 15.225], [1.322, 2.486, 18.697], [9.17, 9.756, 18.798], [3.207, 2.701, 17.1], [2.31, 0.935, 17.245], [5.613, 0.966, 17.566], [6.33, 4.188, 16.89], [0.783, 1.528, 16.347], [9.169, 6.201, 20.459]]}, "structure_after_r2SCAN": {"cell_angstrom": [10.5, 10.5, 30.0], "elements": "Si O O Si Si O O O O Si O O O Si O Si O Si O O O O Si O Si Si Si Si O O Si O O O Si Si Si Si O O O O Si O O O Si O O O O O O O O Si O O O O O O O O O Si O Si O Si O Si O O O Hf O O Hf O Hf Hf Hf O O Hf Hf O Hf O O O Hf O Hf O O O O O Hf Hf O O Hf O Hf O O O O O O Hf Hf O O Hf O O O O O Hf O Hf O O O Hf O Hf O O O Hf Hf O O Hf O O O O Pr O Ta O O O Ta Ta O O O O O Ta O O O O O O O Ta Pr Ta O O", "tags": "01111010111010101101110001110011001101001000010100111111110111100010000121221121212121122221121111212221221111211112212212112222221221121211212111111111111111111111111111", "positions_angstrom": [[6.169, 8.598, 8.608], [10.425, 10.462, 12.054], [9.889, 3.218, 9.683], [9.3, 10.013, 11.014], [6.411, 4.652, 11.284], [3.147, 6.063, 6.849], [2.438, 4.802, 10.856], [7.966, 6.501, 6.105], [5.72, 8.302, 10.167], [8.813, 7.568, 15.764], [6.113, 2.92, 15.916], [3.481, 0.656, 8.268], [4.088, 6.196, 13.154], [1.668, 5.991, 7.539], [6.326, 7.693, 12.714], [1.436, 3.488, 6.24], [3.615, 8.76, 12.634], [1.292, 0.71, 12.498], [7.749, 8.847, 8.799], [5.454, 5.366, 15.644], [5.012, 1.03, 10.344], [2.042, 7.324, 14.174], [9.06, 3.06, 6.585], [9.16, 4.525, 7.23], [2.323, 1.757, 8.456], [9.37, 4.329, 10.708], [3.615, 3.781, 10.581], [1.479, 6.052, 10.499], [2.502, 4.258, 5.226], [5.231, 5.897, 5.449], [8.78, 7.823, 9.509], [7.746, 4.537, 10.411], [0.892, 1.212, 8.978], [1.892, 6.64, 9.018], [6.887, 8.244, 11.353], [10.404, 3.348, 13.324], [6.396, 6.218, 6.592], [8.573, 10.086, 17.144], [6.425, 4.864, 7.53], [9.197, 1.808, 7.619], [0.84, 5.067, 19.156], [5.918, 7.503, 7.448], [6.14, 3.351, 6.953], [2.119, 2.193, 6.904], [5.834, 2.175, 8.022], [3.097, 2.919, 9.318], [3.899, 4.96, 5.876], [4.57, 0.745, 13.108], [10.445, 3.09, 5.645], [4.702, 3.563, 6.204], [1.837, 0.073, 13.844], [2.5, 0.685, 11.364], [10.411, 5.584, 10.568], [9.333, 3.754, 12.188], [5.104, 4.484, 10.349], [4.035, 1.17, 11.659], [3.886, 2.837, 11.882], [8.988, 0.756, 10.024], [7.493, 2.953, 6.07], [4.069, 0.869, 15.7], [7.938, 7.137, 10.726], [9.924, 8.756, 10.158], [0.743, 4.702, 13.665], [9.209, 6.753, 8.436], [0.376, 6.528, 6.618], [5.028, 0.92, 8.687], [7.839, 9.566, 11.601], [9.854, 1.72, 9.101], [5.696, 10.062, 8.187], [9.309, 6.097, 6.988], [1.32, 4.409, 7.599], [2.957, 7.325, 12.806], [7.619, 10.363, 22.71], [4.79, 8.216, 15.043], [2.365, 2.627, 24.476], [5.869, 3.999, 23.001], [4.376, 2.582, 19.905], [3.706, 8.085, 18.426], [4.121, 6.582, 24.104], [8.341, 4.412, 16.448], [2.368, 3.997, 23.003], [7.822, 2.76, 20.058], [9.368, 9.249, 23.003], [7.36, 5.421, 18.609], [5.871, 5.437, 24.527], [7.667, 9.598, 19.804], [0.81, 6.561, 20.621], [7.617, 7.837, 22.519], [0.621, 6.584, 24.104], [0.616, 7.836, 22.519], [9.368, 7.878, 24.476], [5.277, 6.277, 20.697], [3.597, 9.834, 14.353], [5.87, 0.187, 24.526], [2.284, 4.364, 17.5], [3.803, 0.47, 18.539], [9.102, 7.063, 17.263], [0.906, 8.062, 19.311], [2.366, 7.877, 24.478], [2.226, 3.882, 20.936], [2.368, 9.248, 23.005], [7.62, 6.584, 24.103], [4.113, 7.836, 22.52], [9.462, 3.84, 20.957], [0.619, 1.334, 24.101], [0.618, 10.361, 22.713], [0.524, 10.164, 20.06], [6.319, 4.08, 20.845], [2.565, 9.353, 20.884], [7.016, 1.004, 19.852], [0.615, 2.585, 22.517], [0.315, 4.611, 16.608], [1.382, 10.275, 18.217], [9.459, 5.382, 18.197], [7.3, 6.139, 20.515], [9.368, 0.187, 24.527], [4.112, 2.585, 22.517], [9.815, 2.66, 16.495], [0.62, 5.113, 22.714], [2.369, 0.186, 24.527], [8.985, 9.196, 15.857], [5.866, 2.628, 24.472], [1.852, 1.272, 20.556], [4.149, 4.555, 20.289], [2.371, 5.436, 24.528], [4.119, 1.334, 24.102], [9.366, 2.628, 24.472], [4.119, 5.112, 22.713], [5.866, 7.878, 24.475], [9.369, 3.999, 23.001], [6.905, 7.837, 19.691], [7.619, 1.335, 24.1], [4.118, 10.361, 22.713], [9.369, 3.271, 18.577], [7.081, 9.721, 17.722], [5.868, 9.249, 23.002], [3.831, 0.858, 20.524], [7.614, 2.588, 22.516], [5.43, 9.599, 20.817], [4.222, 7.938, 20.371], [9.37, 5.437, 24.527], [9.364, 9.283, 20.947], [7.62, 5.114, 22.711], [1.624, 6.817, 16.851], [4.275, 3.289, 14.632], [1.872, 7.119, 11.608], [5.668, 6.816, 14.306], [9.58, 2.8, 14.56], [6.632, 3.11, 18.377], [2.768, 6.429, 20.634], [1.109, 5.944, 15.055], [0.619, 2.9, 20.141], [8.502, 1.154, 16.746], [9.895, 1.402, 20.229], [2.524, 9.551, 16.227], [0.963, 2.292, 12.702], [9.965, 6.885, 14.863], [2.064, 8.415, 17.72], [2.661, 4.792, 15.524], [6.308, 4.763, 12.822], [3.904, 5.028, 18.435], [7.379, 7.145, 15.152], [1.463, 2.639, 18.418], [9.372, 9.857, 18.545], [3.426, 2.781, 16.913], [2.524, 1.015, 17.037], [5.808, 1.18, 17.487], [6.611, 4.443, 16.981], [0.983, 1.613, 16.146], [9.315, 6.328, 20.121]]}, "notes_on_the_results": {"known_limit": "Where our DFT code holds a lanthanide's 4f shell in the core, it uses pslibrary's PAW files with an added f projector. That projector was set by agreement with VASP, so a repeat in VASP isn't wholly independent. "}, "run_times": ["melt and quench of 2 cells with the learned potential PET-MAD, 64 runs (170 atoms): 3,091 to 5,997 s each on 4 vCPUs (AMD EPYC, Intel Xeon).", "r²SCAN relaxation in our DFT code, 128 runs (170 atoms): 136 to 836 s each on 16 vCPUs (AMD EPYC, Intel Xeon).", "HSE06 single point in our DFT code, 4 runs (170 atoms): 491 to 578 s each on 16 vCPUs (AMD EPYC)."]}